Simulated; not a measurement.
{"formula": "AgInS2", "space_group": "Pna2_1", "property": "point defect", "of": {"defect": "Ni on In's site"}, "method": {"name": "HSE06 supercell at one k-point, with the atoms held where r²SCAN left them after a search in PBEsol, and corrected for its size", "program": "VASP 6.6.1, with our DFT code for the band gap and the permittivities, and pydefect 0.10.1 for the correction", "known_error": "Twelve levels of V to Ni in five semiconductors, none an oxide or halide, lay 0.2 eV too near the valence band on average and up to 0.75."}, "notes": ["Charges from +3 to −3 were calculated, in a supercell of 48 atoms whose images lie 9.8 Å apart. There, at one mean-value k-point, away from Γ, VASP relaxed 32 defect structures with PBEsol, and then, with r²SCAN, the best at each charge that the defect held. A relaxation stops, often at its first step in the second functional, once it is predicted to gain under 4 meV more in the first or 8 meV in the second, and that gain is counted. One that runs out of steps may have up to 50 meV left. The size correction (after Kumagai and Oba) uses a static permittivity of 9.1 to 9.7 by axis.", "Where Ni has a partly filled d or f shell, its levels are less sure, since its structures and spins are r²SCAN's, and a hybrid too can misplace such a shell.", "Only the nearest neighbours are listed, so longer bonds may be left out.", "The remaining notes are on the crystal's structure and ground state.", "r²SCAN puts Cu's and Ag's filled d levels too high, so such a compound's gap is typically 0.6 to 1.1 eV too narrow, and can close."], "caution": "Some of these results are doubtful; see the notes after them.", "values": {"host_band_gap_eV": 1.6, "stable_charges": [0, -1], "transition_levels": [{"charges": "0/-1", "above_valence_band_eV": 0.37, "below_conduction_band_eV": 1.23}]}, "structure": {"cell": {"a": 7.049, "b": 8.297, "c": 6.744}, "sites": [["Ag", "4a", 0.0883, 0.124, 0], ["In", "4a", 0.0771, 0.6258, -0.0046], ["S", "4a", 0.0719, 0.6217, 0.3637], ["S", "4a", 0.0892, 0.1285, 0.3786]], "relaxed_in": "r²SCAN", "starting_structure": "a measured one from the Crystallography Open Database"}, "ground_state": {"method": "r²SCAN", "program": "our DFT code", "energy_above_hull_meV_per_atom": 0, "magnetic_order": "none"}, "notes_on_the_results": {"notes": ["VASP then ran HSE06 on three of the defect's structures and on the perfect cell, with the atoms held. Those are the states that were stable in r²SCAN or might become so, and the hybrid hasn't tested any other charge. The valence-band top is the perfect cell's highest level, moved by r²SCAN's step from its k-point to the true top, and the gap of 1.6 eV is HSE06's by our DFT code.", "As the Fermi level rises through the gap, the defect's charge goes from 0 to −1. (0/−1) lies 0.37 eV above the valence-band top and 1.23 eV below the conduction-band bottom. No positive state was found to be stable in the gap (though the crossing (+1/0) lies only 0.22 eV inside the valence band).", "Counting from the valence-band top, the study from r²SCAN's energies, in the same gap, has (+1/0) at 0.24 eV; (0/−1) at 0.95 eV. Not all of that study's levels are settled.", "At a charge of −1, with two unpaired electrons and 86% of the atoms' spin on one Ni, it has 4 S at 2.28 to 2.30 Å, where In had 4 S at 2.48 Å. At a charge of 0, with three unpaired electrons and 63% of the atoms' spin on one Ni, it has 4 S at 2.24 Å, where In had 4 S at 2.48 Å.", "Another form of this crystal is 1 meV per atom lower, so this one may be unstable to a distortion that this supercell can't hold."]}, "run_times": {"this_property": ["Our DFT code, r²SCAN single point (16 atoms, 36 k-points): 14 s on 4 vCPUs (AMD EPYC).", "Our DFT code, HSE06 single point (16 atoms, 54 k-points): 3.7 min on 16 vCPUs (AMD EPYC).", "Our DFT code, r²SCAN single point with band energies (16 atoms, 54 k-points, bands at 4 k-points): 22 s on 4 vCPUs (AMD EPYC).", "Our DFT code, r²SCAN DFPT Γ-point phonons, permittivity and Born charges with their ground state (16 atoms, 72 k-points, 294-point k-mesh for the density and further k-points of its own for the field's response): 3.9 min on 16 vCPUs (AMD EPYC).", "pydefect, finite-size charge corrections, 36 runs: 2 to 3 s each on 4 vCPUs, summing to 80 s.", "Its runs, timed or not, include those on the perfect crystal, and the semilocal search for the defect's structures."]}}